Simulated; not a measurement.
{"formula": "K2HgSnSe4", "space_group": "I-42m", "property": "dielectric response", "method": {"name": "r²SCAN perturbation theory for the field, and r²SCAN+rVV10 finite displacements for the vibrations, at 0 K", "program": "dft", "known_error": "In our tests against measurements, in r²SCAN, electronic permittivities of main-group and closed-shell compounds were typically 4% too high (65 crystals), and static ones under 20 were 4% off (85, mostly measured at room temperature)."}, "notes": ["The indices and the reflectance, at normal incidence, hold well below the gap and above the vibrations, and the polarisability is by Clausius and Mossotti's relation. A single permittivity is a mean over directions, and the single index and the reflectance follow from the mean electronic permittivity. The principal indices are listed lowest first, and the birefringence is their spread.", "Tensors have x along a and y in the plane of a and b, and a Born tensor is that of the atom at its site's listed position, with a row for each direction of the field.", "The listed frequencies are harmonic, at Γ and transverse, with each degenerate set given once. Stability away from Γ wasn't calculated.", "The static permittivity is for a cell that keeps its shape, so it leaves out any part from a piezoelectric strain.", "The values leave out spin–orbit coupling.", "The remaining notes are on the crystal's structure and ground state.", "The gap in r²SCAN+rVV10 is typically 20 to 30% too narrow, by our tests."], "structure": {"cell": {"a": 8.007, "c": 6.994}, "sites": [["K", "4c", 0, 0.5, 0], ["Hg", "2a", 0, 0, 0], ["Sn", "2b", 0, 0, 0.5], ["Se", "8i", 0.1743, 0.1743, 0.2685]], "relaxed_in": "r²SCAN+rVV10", "starting_structure": "a measured one from the Crystallography Open Database"}, "values": {"static_permittivity": 10.5, "electronic_permittivity": 5.95, "ionic_permittivity": 4.57, "refractive_index": 2.44, "principal_refractive_indices": [2.268, 2.268, 2.748], "birefringence": 0.48, "reflectance_below_the_gap": 0.175, "electronic_polarisability_Å3_per_formula_unit": 33.3, "static_permittivity_tensor": [[9.23, 0, 0], [0, 9.23, 0], [0, 0, 13.1]], "electronic_permittivity_tensor": [[5.14, 0, 0], [0, 5.14, 0], [0, 0, 7.55]], "born_charges_e": [{"site": "K", "mean": 1.23, "tensor": [[1.35, 0, 0], [0, 1.31, 0], [0, 0, 1.04]]}, {"site": "Hg", "mean": 2.45, "tensor": [[1.88, 0, 0], [0, 1.88, 0], [0, 0, 3.59]]}, {"site": "Sn", "mean": 2.88, "tensor": [[2.21, 0, 0], [0, 2.21, 0], [0, 0, 4.22]]}, {"site": "Se", "mean": -1.95, "tensor": [[-1.69, -0.28, -0.17], [-0.28, -1.69, -0.17], [0.11, 0.11, -2.47]]}], "infrared_active_frequencies_cm-1": [36, 79, 83, 97, 100, 124, 138, 144, 224, 240], "permittivity_that_each_adds": [0.45, 0.52, 0.07, 0.18, 0.21, 0.07, 1.24, 1.37, 0.27, 0.2], "other_optical_frequencies_cm-1": [78, 99, 143, 149, 190], "highest_polar_longitudinal_frequency_cm-1": 253}, "ground_state": {"method": "r²SCAN+rVV10", "program": "dft", "energy_above_hull_meV_per_atom": 0, "magnetic_order": "none"}, "notes_on_the_results": {"notes": ["Of the 4.57 that the ions add to the mean permittivity, 1.37 comes from the vibration at 144 cm⁻¹ (kinetic energy 67% Se, 16% Hg and 13% Sn), 1.24 from that at 138 cm⁻¹ (66% K and 33% Se) and 0.52 from that at 79 cm⁻¹ (61% K, 26% Se and 12% Sn). The lowest vibration that adds 0.1 or more is at 36 cm⁻¹ (61% Hg, 20% Se and 15% Sn), and adds 0.45. The polar vibrations' mean frequency, weighted by what each adds and taken over inverse squares, is 86 cm⁻¹.", "The lowest optical vibration's kinetic energy is 61% Hg, 20% Se and 15% Sn, and the highest one's 54% Se and 43% Sn."]}, "run_times": {"this_property": ["r²SCAN+rVV10 finite-difference Γ-point phonons with their ground state (8 atoms, 4×4×4 k-mesh): 25 s on 16 vCPUs (AMD EPYC).", "r²SCAN DFPT permittivity and Born charges with their ground state (8 atoms, 4×4×4 k-mesh, further k-points of its own for the field's response): 21 s on 4 vCPUs (Intel Xeon 6975P-C).", "Together these used 8.1 vCPU-minutes."]}}